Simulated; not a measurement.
{"formula": "LaNi3", "space_group": "R-3m", "property": "vacancy", "of": {"defect": "Ni vacancy", "site": ["Ni", "6c", 0, 0, 0.3324], "charge": 0}, "method": {"name": "r²SCAN supercell, relaxed in a fixed cell", "program": "dft", "known_error": "In 25 pure metals the vacancy's energy was 0.3 eV from the measured one on average and up to 1.1 eV off; no alloy or metallic compound was checked, and of magnetic compounds only two oxides, whose O vacancies were 0.3 and 0.9 eV too high."}, "notes": ["It is in a ferromagnetic supercell of 48 atoms that repeats every 10.0 Å.", "In the compound the chemical potential of Ni is at most its element's, and wherever it is lower, the vacancy costs less by as much.", "An element's sites are numbered in the order in which the structure lists them."], "caution": "The crystal's structure or ground state is in some doubt; see the notes after the results.", "structure": {"cell": {"a": 5.013, "c": 24.851}, "sites": [["La", "3a", 0, 0, 0], ["La", "6c", 0, 0, 0.1378], ["Ni", "3b", 0, 0, 0.5], ["Ni", "6c", 0, 0, 0.3324], ["Ni", "18h", 0.1674, 0.8326, 0.2533]], "relaxed_in": "r²SCAN", "starting_structure": "a measured one from the Crystallography Open Database"}, "values": {"formation_energy_with_its_atom_put_in_its_element_eV": 0.74, "the_same_with_no_atom_moved_eV": 0.94, "element_as": "ferromagnetic fcc Ni (space group Fm-3m)", "change_of_net_moment_muB": -0.8}, "ground_state": {"method": "r²SCAN", "program": "dft", "energy_above_hull_meV_per_atom": 7, "magnetic_order": "ferromagnetic", "kind_of_order_is_decided_in_this_method": false}, "notes_on_the_results": {"notes": ["Of the sites that DFT relaxed, the cheapest is Ni2.", "Relaxing moves the nearest atoms: 9 Ni by 0.05 Å outwards on average; 3 La by 0.19 Å inwards.", "A learned potential (PET-OMat) gave DFT its first guesses, and found no other low minimum by pushing the atoms around this vacancy. Also relaxed: Ni1, 0.25 eV higher (its largest move is Ni's 0.11 Å); Ni3, 0.63 eV higher (its largest move is La's 0.24 Å). That comparison is only on the relaxation's coarser k-points.", "The remaining notes are on the crystal's structure and ground state.", "The magnetic order is undecided, since the lowest states are too close to rank with confidence. DFT often gives a metal weak moments that the real one lacks, so this one's may not be real."]}, "run_times": {"this_property": ["The learned potential PET-OMat, relaxations of a supercell with a vacancy (47 atoms, 3 defect positions): 35 s on 16 vCPUs (AMD EPYC).", "r²SCAN relaxation in a fixed cell, 4 runs (3×3×3 k-mesh, spin-polarised): from 64 s to 1.9 min (both of those: 47 atoms, 4 steps) on 16 vCPUs, summing to 6.7 min.", "r²SCAN single point, 6 runs (spin-polarised): from 14 s (12 atoms, 864 k-points) to 4.3 min (47 atoms, 6×6×6 k-mesh) on 16 vCPUs, summing to 9.5 min.", "r²SCAN single point (12 atoms, 108 k-points, spin-polarised): 25 s on 4 vCPUs (Intel Xeon).", "Together these used 4.5 vCPU-hours.", "Its runs, timed or not, include those on the perfect crystal, but not any shared ones behind its element's energy."]}}